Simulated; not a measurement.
{"material": "amorphous Sb₁₂Ge₁₁As₆Te₇₁", "family": "selector and phase-change alloys", "design": {"base": "Te", "second": "Sb", "second_percent": 12, "third": "As", "third_percent": 6, "fourth": "Ge", "fourth_percent": 11}, "nominal_atomic_percent": {"As": 6.0, "Ge": 11.0, "Sb": 12.0, "Te": 71.0}, "method": "One cell of this glass, which learned potentials quenched from the melt and DFT then relaxed. One cell's values scatter about the glass's. The melts were cooled under a load, which was chosen to bring six trial glasses near their measured densities. So fast a quench leaves more disorder than a real glass has, and the composition may really crystallise or unmix. The cells were relaxed in r²SCAN+rVV10 at one k-point, without spin, first by VASP and then more tightly by our DFT code, which moved this cell's atoms by up to 0.18 Å. The density, the neighbours, the spectrum and HSE06's levels are our DFT code's, of the cells as it left them. The moduli, the formation energy and any dielectric constant are VASP's, of the cells as VASP had left them. A cell counts as relaxed if no force is over 0.15 eV/Å. A learned potential proposes how the ions follow a strain or a field, and directions in which it slides are pinned. That can leave one cell's modulus a fifth too high. The moduli are Voigt's averages, an upper bound. Neighbours are counted within 0.4 Å of the sum of their covalent radii but not across four-membered rings, and their means are over the atoms. The mean bond length averages each kind of bond's median. The formation energy is from the elements' crystals and molecules, whose runs had their own cutoff and k-meshes, with no correction. The electrons' responses are plain r²SCAN's. The spectrum is our DFT code's, of independent electrons on a 2×2×2 mesh, with the empty bands raised by HSE06's shift. Tauc's line is fitted where α is 100,000 to 400,000 per cm. The index is at 1550 nm, from that spectrum alone. The index leaves out the defects' absorption, below the Tauc gap or under 0.25 eV in r²SCAN. A nearly gapless cell's index can be a fifth from the others'. In plain r²SCAN this cell's gap is 0.64 eV at Γ, but 0.41 eV on the spectrum's mesh, so a gap at Γ overstates its band gap.", "check_against_measurements": {"summary": "Against measurements on chalcogenide films and glasses, this method's mean error, and its root-mean-square error in a change, were: density 3% low and 4% (32 cases, and 1 with no value); Young's modulus 14% low and 20% (32 cases); index 7% high and 11% (18 cases); dielectric constant κ 4% high and 24% (8 cases, and 2 with no value); Tauc gap 22% low and 29% (27 cases). Over amorphous materials of all sorts, they were 1% high and 2% for 50 bond lengths, and 1% high and 13% for 53 coordination numbers. Between like materials the Tauc gap did no better than predicting no change. There were too few cases to judge dielectric constant κ. No formation energy or thermal conductivity was compared. The check didn't have our DFT code's relaxation, spectra and levels, so the errors with those are untested.", "properties": {"density": {"bar": "met", "least_change_taken_as_resolved": "10%"}, "Young's modulus": {"bar": "missed, with an error in a change of 20%, against a bar of 13% and 44% for predicting no change", "least_change_taken_as_resolved": "22%"}, "refractive index": {"bar": "missed, with an error in a change of 11%, against a bar of 3.5% and 22% for predicting no change", "least_change_taken_as_resolved": "13%"}, "mean bond length": {"bar": "missed, with an error in a change of 2.7% among films, against a bar of 2% and 22% for predicting no change", "least_change_taken_as_resolved": "4%"}, "mean coordination number": {"bar": "missed, with an error in a change of 13% (15% among films), against a bar of 10% and 69% for predicting no change", "least_change_taken_as_resolved": "17%"}}, "failed": {"Tauc gap, between like materials": "an error in a change of 29%, against a bar of 9% and 24% for predicting no change"}}, "atoms_in_the_cell": {"As": 6, "Ge": 11, "Sb": 12, "Te": 71}, "density_g_per_cm3": 5.687, "youngs_modulus_gpa": null, "mean_coordination": 2.54, "mean_bond_length_angstrom": 2.779, "formation_energy_ev_per_atom": 0.054, "refractive_index": 4.982, "tauc_gap_ev": 0.561, "bulk_modulus_gpa": null, "shear_modulus_gpa": null, "hse06_gap_between_levels_at_gamma_ev": 0.877, "failures": ["It gave no response to a field. The electrons didn't reach self-consistency."], "structure_from_the_learned_potential": {"cubic_cell_side_angstrom": 14.936, "positions_angstrom": {"As": [[10.873, 5.596, 14.116], [12.178, 5.213, 7.313], [9.73, 14.551, 1.93], [12.099, 0.427, 1.644], [5.31, 13.968, 3.899], [7.23, 12.382, 3.929]], "Ge": [[0.339, 1.962, 2.21], [2.213, 12.104, 5.326], [13.674, 8.999, 13.45], [8.94, 7.314, 11.118], [3.797, 1.75, 11.417], [0.616, 3.723, 5.532], [14.053, 7.325, 4.95], [10.258, 11.706, 11.196], [4.288, 12.718, 11.902], [6.774, 10.273, 11.806], [5.64, 10.456, 4.016]], "Sb": [[4.159, 11.054, 8.592], [11.892, 8.066, 2.147], [9.783, 3.637, 9.758], [8.604, 0.085, 6.648], [6.41, 3.748, 7.183], [1.094, 8.366, 1.516], [3.574, 7.82, 5.728], [7.109, 6.069, 3.502], [11.359, 12.9, 7.14], [2.628, 9.555, 12.548], [5.105, 2.648, 2.482], [10.056, 1.755, 13.628]], "Te": [[1.193, 14.408, 2.206], [12.835, 11.454, 11.802], [8.857, 4.272, 12.945], [10.06, 10.173, 4.166], [1.243, 5.969, 4.316], [1.327, 5.836, 12.603], [0.059, 0.164, 11.146], [3.918, 4.109, 8.65], [3.594, 14.823, 13.269], [5.415, 5.675, 11.107], [5.996, 9.29, 6.343], [1.757, 10.099, 6.971], [2.891, 6.789, 8.23], [13.89, 6.773, 0.441], [14.113, 12.978, 7.912], [5.685, 8.666, 2.091], [14.724, 4.287, 8.004], [8.515, 1.98, 1.406], [4.253, 13.46, 6.261], [11.742, 1.934, 11.135], [10.568, 14.747, 4.427], [6.262, 12.685, 10.24], [0.112, 7.989, 11.227], [7.69, 5.976, 8.39], [10.953, 7.893, 12.794], [2.101, 3.044, 14.159], [11.595, 10.109, 6.483], [12.434, 14.073, 14.261], [13.932, 7.556, 7.503], [2.64, 2.056, 5.629], [3.228, 11.086, 3.156], [3.186, 7.171, 14.196], [9.074, 12.567, 13.399], [7.395, 1.724, 9.296], [11.142, 10.306, 0.126], [12.091, 5.906, 4.058], [11.468, 11.904, 2.442], [7.784, 12.392, 6.886], [14.189, 2.921, 14.85], [6.891, 7.401, 12.955], [6.062, 0.833, 0.509], [4.696, 11.064, 13.885], [2.194, 12.009, 10.508], [6.117, 4.901, 1.124], [0.087, 13.513, 4.68], [4.857, 5.206, 4.994], [11.654, 5.968, 9.78], [1.69, 0.628, 7.833], [9.011, 9.759, 9.908], [5.562, 3.296, 12.625], [7.113, 12.283, 1.155], [9.522, 6.63, 1.268], [13.672, 10.53, 9.335], [0.738, 10.621, 14.753], [0.293, 14.272, 13.791], [4.566, 0.971, 9.043], [1.291, 2.673, 11.26], [2.432, 3.662, 2.045], [9.524, 6.28, 6.182], [4.887, 8.889, 10.362], [11.581, 3.017, 1.308], [13.855, 1.518, 7.964], [8.816, 3.982, 4.71], [11.007, 2.637, 7.34], [13.134, 4.186, 12.004], [14.356, 9.571, 3.685], [10.265, 13.783, 9.639], [8.221, 9.659, 1.02], [13.708, 2.377, 4.273], [6.587, 1.11, 4.955], [8.093, 0.031, 12.268]]}}, "structure_relaxed_by_dft": {"cubic_cell_side_angstrom": 15.091, "positions_angstrom": {"As": [[10.942, 5.809, 14.224], [12.368, 5.364, 7.294], [9.898, 14.546, 1.987], [12.224, 0.351, 1.518], [5.45, 14.073, 3.971], [7.387, 12.452, 4.018]], "Ge": [[0.334, 1.67, 2.118], [2.318, 12.21, 5.411], [13.797, 9.105, 13.563], [9.074, 7.483, 11.091], [3.908, 1.867, 11.467], [0.63, 3.615, 5.438], [14.278, 7.251, 4.902], [10.395, 11.913, 11.385], [4.254, 12.923, 12.081], [6.818, 10.365, 11.923], [5.738, 10.551, 4.187]], "Sb": [[4.174, 11.162, 8.738], [12.022, 8.137, 2.189], [10.061, 3.67, 9.917], [8.613, 0.194, 6.881], [6.46, 3.788, 7.297], [1.072, 8.435, 1.533], [3.603, 7.842, 5.77], [7.223, 6.172, 3.592], [11.056, 13.134, 7.257], [2.627, 9.694, 12.761], [5.218, 2.709, 2.431], [9.932, 1.957, 13.836]], "Te": [[1.135, 14.216, 2.272], [12.991, 11.566, 11.892], [8.869, 4.506, 13.134], [10.208, 10.383, 4.116], [1.325, 5.884, 4.276], [1.376, 5.966, 12.725], [0.148, 0.328, 11.267], [3.864, 4.204, 8.637], [3.638, 0.023, 13.358], [5.486, 5.711, 11.101], [5.975, 9.356, 6.513], [1.898, 10.259, 7.174], [2.796, 6.861, 8.27], [14.028, 6.886, 0.405], [13.993, 13.23, 7.942], [5.769, 8.691, 2.302], [14.94, 4.219, 7.919], [8.512, 1.828, 1.512], [4.346, 13.618, 6.309], [11.993, 2.166, 11.597], [10.618, 14.865, 4.484], [6.391, 12.998, 10.528], [0.204, 8.143, 11.382], [7.843, 5.955, 8.529], [11.002, 8.063, 12.89], [2.156, 3.158, 14.22], [11.614, 10.397, 6.479], [12.644, 14.216, 14.305], [13.855, 7.693, 7.39], [2.62, 1.924, 5.645], [3.339, 11.156, 3.267], [3.269, 7.342, 14.307], [9.176, 12.524, 13.662], [7.419, 1.727, 9.36], [11.218, 10.377, 0.116], [12.254, 5.895, 3.989], [11.704, 12.05, 2.37], [7.919, 12.613, 7.151], [14.409, 2.955, 14.888], [6.979, 7.479, 12.901], [6.081, 0.878, 0.397], [4.732, 11.255, 14.035], [2.216, 12.201, 10.632], [6.213, 5.011, 1.187], [0.094, 13.445, 4.722], [4.965, 5.325, 5.078], [11.829, 6.0, 9.78], [1.707, 0.589, 7.918], [9.116, 10.021, 10.019], [5.737, 3.36, 12.675], [7.161, 12.286, 1.32], [9.67, 6.701, 1.305], [13.754, 10.864, 9.349], [0.722, 10.697, 14.942], [0.327, 14.357, 13.831], [4.54, 1.034, 9.045], [1.401, 2.821, 11.297], [2.482, 3.439, 1.996], [9.682, 6.32, 6.29], [4.891, 9.009, 10.449], [11.627, 2.868, 0.867], [13.936, 1.632, 8.166], [8.919, 4.023, 4.916], [11.22, 2.616, 7.553], [13.416, 4.417, 12.443], [14.587, 9.567, 3.777], [10.42, 14.065, 9.962], [8.287, 9.683, 1.115], [13.88, 2.263, 4.224], [6.666, 1.086, 5.006], [7.697, 14.597, 12.523]]}}, "structure_as_vasp_had_left_it": {"cubic_cell_side_angstrom": 15.088, "positions_angstrom": {"As": [[10.933, 5.776, 14.225], [12.35, 5.362, 7.294], [9.924, 14.482, 2.059], [12.238, 0.285, 1.552], [5.441, 14.07, 3.979], [7.386, 12.451, 3.997]], "Ge": [[0.376, 1.719, 2.14], [2.32, 12.186, 5.41], [13.8, 9.129, 13.52], [9.065, 7.489, 11.083], [3.864, 1.874, 11.459], [0.647, 3.648, 5.471], [14.267, 7.264, 4.908], [10.433, 11.957, 11.391], [4.255, 12.924, 12.064], [6.869, 10.425, 11.914], [5.753, 10.536, 4.183]], "Sb": [[4.225, 11.154, 8.731], [12.033, 8.133, 2.179], [10.039, 3.663, 9.927], [8.576, 0.23, 6.98], [6.424, 3.809, 7.26], [1.086, 8.416, 1.503], [3.587, 7.879, 5.788], [7.224, 6.168, 3.587], [11.022, 13.114, 7.197], [2.649, 9.686, 12.724], [5.195, 2.697, 2.446], [9.889, 1.935, 13.863]], "Te": [[1.294, 14.297, 2.297], [13.045, 11.604, 11.861], [8.839, 4.505, 13.136], [10.189, 10.346, 4.092], [1.334, 5.914, 4.299], [1.345, 5.965, 12.688], [0.126, 0.285, 11.255], [3.843, 4.232, 8.658], [3.619, 0.022, 13.351], [5.46, 5.711, 11.087], [6.0, 9.346, 6.517], [1.904, 10.236, 7.182], [2.789, 6.895, 8.301], [14.029, 6.885, 0.372], [14.015, 13.186, 7.859], [5.765, 8.662, 2.304], [14.919, 4.235, 7.952], [8.491, 1.787, 1.527], [4.355, 13.584, 6.325], [11.966, 2.134, 11.603], [10.672, 14.969, 4.504], [6.39, 12.986, 10.497], [0.212, 8.164, 11.332], [7.812, 5.958, 8.544], [11.009, 8.035, 12.886], [2.126, 3.168, 14.201], [11.572, 10.352, 6.476], [12.665, 14.162, 14.313], [13.865, 7.683, 7.405], [2.663, 1.985, 5.666], [3.345, 11.128, 3.267], [3.255, 7.316, 14.283], [9.172, 12.559, 13.657], [7.395, 1.726, 9.379], [11.192, 10.357, 0.087], [12.25, 5.898, 3.99], [11.715, 12.016, 2.358], [7.919, 12.617, 7.16], [14.383, 2.928, 14.915], [6.978, 7.469, 12.902], [6.049, 0.855, 0.41], [4.733, 11.261, 14.026], [2.225, 12.183, 10.603], [6.189, 5.004, 1.188], [0.12, 13.45, 4.679], [4.946, 5.329, 5.071], [11.825, 5.991, 9.79], [1.695, 0.59, 7.889], [9.157, 10.044, 10.033], [5.7, 3.361, 12.672], [7.136, 12.269, 1.308], [9.662, 6.698, 1.31], [13.693, 10.837, 9.295], [0.739, 10.69, 14.911], [0.354, 14.348, 13.835], [4.497, 1.034, 9.035], [1.34, 2.805, 11.293], [2.484, 3.515, 1.976], [9.662, 6.336, 6.304], [4.949, 9.003, 10.459], [11.612, 2.808, 0.923], [13.927, 1.628, 8.161], [8.907, 4.013, 4.953], [11.211, 2.619, 7.55], [13.378, 4.389, 12.456], [14.585, 9.568, 3.762], [10.473, 14.086, 9.93], [8.287, 9.662, 1.093], [13.911, 2.279, 4.252], [6.667, 1.083, 5.022], [7.729, 14.651, 12.517]]}}, "notes_on_the_results": {"why_null": "Values of youngs_modulus_gpa, bulk_modulus_gpa and shear_modulus_gpa that aren't known to be sound are left out."}, "run_times": ["melt and quench on a learned NEP in LAMMPS, and an anneal on PET-MAD-S 1.6, 6 runs (100 atoms): 722 to 868 s each on 4 vCPUs (Intel Xeon).", "r²SCAN+rVV10 relaxation in our DFT code, 6 runs (100 atoms): 81 to 293 s each on 8 vCPUs (AMD EPYC).", "r²SCAN optical spectrum and HSE06 levels in our DFT code, 6 runs (100 atoms): 130 to 250 s each on 16 vCPUs (AMD EPYC, Intel Xeon)."]}